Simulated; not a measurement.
{"formula": "FeS2", "space_group": "Pa-3", "property": "the electronic and static permittivities, Born charges and optical vibrations at Γ", "method": {"name": "the dielectric response, starting from the crystal as relaxed in revPBE", "program": "our DFT code", "run_in": "revPBE", "as_run": ["Our DFT code calculated the response to a field and the vibrations at Γ by perturbation theory in revPBE, for the relaxed crystal."], "by_quantity": ["birefringence: revPBE, of the electrons alone, at long wavelengths; in size", "refractive index: revPBE, of the electrons alone, at long wavelengths"], "in_general": "Perturbation theory gives the electronic permittivity and, except in most magnets, the Born charges. Where it can't take the ground state's functional, another stands in. Harmonic vibrations give the ions' part. Against measurements, r²SCAN's electronic permittivity was typically 5% off (HSE06's 2%), at worst 31% high or 66% low, and the top frequency 3%. Across 120 crystals, r²SCAN's static permittivity was typically 4% off below 20, and 21% above. Our DFT code gives the electrons' response and force constants. A repeat uses VASP. Our own scripts take slopes where runs give only forces or Berry phases, impose symmetry and sum rules, find the modes, and apply Gonze and Lee's formulas.", "caveats": ["In our tests r²SCAN's ε∞ was 7% above measurement in GaAs, but 29% in Cu₂O, whose band edge has d states."]}, "notes": ["Our DFT code calculated the response to a field and the vibrations at Γ by perturbation theory in revPBE, for the relaxed crystal."], "caution": "Some of these results are doubtful; see the notes after them.", "structure": {"cell": {"a": 5.434}, "sites": [["Fe", "4a", 0, 0, 0], ["S", "8c", 0.383, 0.383, 0.383]], "relaxed_in": "revPBE", "starting_structure": "a measured one from the Crystallography Open Database"}, "values": {"electronic_permittivity": 20.4, "static_permittivity": 26.9, "refractive_index": 4.517, "birefringence": 0, "lowest_optical_vibration_at_Γ_in_cm⁻¹": 208, "highest_vibration_at_Γ_without_the_longitudinal_shift_in_cm⁻¹": 413, "highest_vibration_at_Γ_with_the_longitudinal_shift_in_cm⁻¹": 429}, "notes_on_the_results": {"notes": ["Electronic permittivity ε∞, with the ions held: 20.40. Well below the gap and above the vibrations, the mean gives a refractive index of 4.517. In revPBE, whose gaps are usually too narrow, the least direct gap is only 0.49 eV, so the index and the figures that follow from it may be too large. In our tests r²SCAN's ε∞ was 7% above measurement in GaAs, but 29% in Cu₂O, whose band edge has d states.", "Born charges in e, as means over directions: Fe −4.60 (principal values −5.15, −4.33 and −4.33), S +2.30.", "Static permittivity, with the ions free and the cell held: 26.9. Of the 6.46 that the ions add to the mean, 5.13 comes from the vibration at 380 cm⁻¹ (kinetic energy 54% Fe and 46% S) and 0.53 from that at 360 cm⁻¹ (83% S and 17% Fe). The lowest vibration that adds 0.1 or more is at 209 cm⁻¹ (63% Fe and 37% S), and adds 0.16. The polar vibrations' mean frequency, weighted by what each adds and taken over inverse squares, is 359 cm⁻¹.", "Optical vibrations at Γ, without the longitudinal shift, in cm⁻¹: 208, 209* (×3), 234 (×2), 276* (×3), 323, 326 (×2), 331* (×3), 333 (×3), 351 (×2), 358, 360* (×3), 372 (×3), 380* (×3), 413 (×3). Those marked * are infrared-active. The lowest one's kinetic energy is 69% Fe and 31% S, and the highest one's 100% S. With the field that a long polar wave brings, the highest frequency in any direction is 429 cm⁻¹, and that vibration's kinetic energy is 54% Fe and 46% S."], "on_the_method": {"caveats": ["In revPBE, whose gaps are usually too narrow, the least direct gap is only 0.49 eV, so the index and the figures that follow from it may be too large."]}}, "run_times": {"this_calculation": ["Our DFT code, revPBE DFPT Γ-point phonons, permittivity and Born charges with their ground state (12 atoms, 250 k-points, 360-point k-mesh for the field's response in a reduced basis, 768-point k-mesh for the sum of the electric susceptibility): 1.8 min on 16 vCPUs (Intel Xeon)."]}}